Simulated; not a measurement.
{"formula": "K2MnCl4F2", "space_group": "C2/m", "property": "magnetic ground state among collinear orders", "method": {"name": "r²SCAN+U (U = 1.7 eV on Mn)", "program": "dft", "known_error": "On oxides and halides with a U in our tests, it told rightly whether a magnet has a net moment or is an antiferromagnet in 158 of 184, missed measured ordered moments by 0.3 μB on average, and gave an order to 10 of 11 that really have none. Its competing phases and elements may have used any of our builds. Put on one zero, their energies agreed within 0.13 meV per atom in nine of ten, but about one magnetic run in fifty ended in another state."}, "notes": ["The moments are spins alone, and a site's is that within a sphere whose radius is about 0.4 of its atom's shortest bond.", "In our tests on five chlorides and bromides, the gap in r²SCAN with a U was up to 1.5 eV too narrow. We have tested no fluoride, whose gap may be several eV too narrow."], "caution": "Some of these results are doubtful; see the notes after them.", "values": {"magnetic_order": "antiferromagnetic", "kind_of_order_is_decided_in_this_method": true, "net_moment_μB_per_formula_unit": 0.0, "site_moments_μB": {"Mn": [2.68, -2.68], "Cl": [0.05, -0.05]}, "list_of_orders": [{"order": "the ground state's order (spins opposed in half of the Mn–Mn pairs at 6.52 Å, half at 6.59 Å and all at 6.78 Å)", "energy_meV_per_magnetic_atom": -2.6}, {"order": "spins opposed in half of the Mn–Mn pairs at 6.52 Å, half at 6.59 Å and half at 6.78 Å", "energy_meV_per_magnetic_atom": -1.7}, {"order": "spins opposed in all of the Mn–Mn pairs at 6.52 Å, none at 6.59 Å and half at 6.78 Å", "energy_meV_per_magnetic_atom": -1.1}, {"order": "spins opposed in none of the Mn–Mn pairs at 6.52 Å, all at 6.59 Å and half at 6.78 Å", "energy_meV_per_magnetic_atom": -1.0}, {"order": "parallel spins", "energy_meV_per_magnetic_atom": 0}]}, "structure": {"cell": {"a": 11.303, "b": 6.782, "c": 6.779, "beta": 127.73}, "sites": [["K", "4i", 0.2497, 0, 0.7048], ["Mn", "2a", 0, 0, 0], ["Cl", "8j", 0.0306, 0.2389, 0.7947], ["F", "4i", 0.1982, 0, 0.2543]], "relaxed_in": "r²SCAN+U (U = 1.7 eV on Mn)", "starting_structure": "a calculated one from the Alexandria database"}, "ground_state": {"method": "r²SCAN+U", "program": "dft", "energy_above_hull_meV_per_atom": 21}, "notes_on_the_results": {"notes": ["By their coarse meshes of k-points, the list's energies can be several meV off.", "Spins are opposed in half of the Mn–Mn pairs at 6.52 Å and in half at 6.59 Å. The spins form alternating (1 1 −1) layers, 4.8 Å apart. With its spins parallel, the net moment is 3.00 μB per formula unit, which counts the spin outside the spheres too.", "This is the lowest state found from seven collinear starts. The list's distances and energies, per Mn, are from rougher runs with fewer k-points, on the structure relaxed from parallel spins. With the full k-points, and relaxed only where that promised a gain, this state lies 2.5 meV per Mn below parallel spins. Relaxing this order promised next to no gain, so its structure is the one to which the parallel start relaxed. The list leaves out further states, from −0.1 up."]}}